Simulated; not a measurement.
{"formula": "ScZr2Fe3", "space_group": "P4/mmm", "property": "magnetocrystalline anisotropy and orbital moments", "method": {"name": "r²SCAN with spin–orbit coupling, in the projected form, by second variation, summed by tetrahedra", "program": "dft", "known_error": "On 20 ferromagnetic metals in our tests, given their measured structures and orders, it had the measured easy direction for 16 and the anisotropy constant within a factor of two for 10, but another order can reverse its sign. r²SCAN has no unique form for spins that can tilt. On 60 random magnets with small cells, in the DFT code but with smearing, older PAW data and coarser k-meshes, the spin–orbit part in its multicollinear form, which we trust less, differed from the projected form's by a median of 21%, and had the other sign for 6. In the projected form, second variation came within 10% of self-consistent runs for 56 of the 58 of those that had both."}, "notes": ["In the calculated order, spins are opposed in all of the Fe1–Fe2 pairs at 3.12 Å and in none of the Fe1–Fe1 pairs at 3.20 Å. An element's sites are numbered as they come in the structure. The real crystal's pattern can be another.", "The anisotropy is for 0 K, and includes the dipolar energy. We haven't tested the orbital moments against measurements.", "The remaining notes are on the crystal's structure and ground state.", "r²SCAN puts the magnetic metals Cr, Fe and Co too low in energy beside many of their compounds, so one that has been made can seem unstable, most of all where that element is among its competing phases.", "r²SCAN can give a metal moments that are too large, or that the real one lacks, and can choose the wrong order."], "structure": {"cell": {"a": 3.204, "c": 9.555}, "sites": [["Sc", "1a", 0, 0, 0], ["Zr", "2g", 0, 0, 0.3337], ["Fe", "1d", 0.5, 0.5, 0.5], ["Fe", "2h", 0.5, 0.5, 0.1733]], "relaxed_in": "r²SCAN", "starting_structure": "a guess, made by putting other elements into a known structure and scaling its cell"}, "values": {"anisotropy_constant_MJ_per_m3": 0.56, "anisotropy_energy_meV_per_magnetic_atom": 0.11, "easy_axis": "c", "direction_is_clear_of_the_k_point_error": true, "orbital_moments_μB": {"spins along c": {"Fe1": 0.028, "Fe2": 0.062}, "spins along a": {"Fe1": 0.032, "Fe2": 0.055}}}, "ground_state": {"method": "r²SCAN", "program": "dft", "energy_above_hull_meV_per_atom": 187, "magnetic_order": "antiferromagnetic"}, "notes_on_the_results": {"notes": ["Spin–orbit coupling is added to the collinear state by second variation. In r²SCAN the spin moments within atomic spheres are Zr ±0.05, Fe1 ±1.65, Fe2 ±2.02 μB.", "The easy axis is c. Spins at right angles to it, along a, cost 0.114 meV per magnetic atom more, so K = 0.56 MJ/m³, to within about 0.14 from the k-points and how they are summed.", "In meV per magnetic atom, the energy along a less that along c is made of +0.082 from spin–orbit coupling in second variation with smearing, +0.057 from removing the smearing and −0.025 from the dipolar fields between the atoms (without a sample's shape). Half the change in each element's spin–orbit energy is Sc +0.002, Zr +0.095, Fe −0.008. That splits what two elements cause together equally between them, and would add up to the first part if second order were exact. The shares leave out what removing the smearing adds, so they are at best a rough guide to which element causes the anisotropy.", "Orbital moments are means over a site's atoms, projected on orthogonalised (Löwdin) atomic orbitals, in second variation, and positive where parallel to the atom's spin.", "The dipolar part is summed over the spin density of the run without spin–orbit coupling. It leaves out each atom's field on itself, taking an atom to be all the points that lie nearest to it. With touching spheres as the atoms, it would be −0.021 meV per magnetic atom, in place of −0.025.", "In its projected form, r²SCAN sees the spin density only along the direction that is being tested, so a tilt of the spins away from that direction has no exchange field.", "The finest k-mesh has 5,292 points. The directions' energies are summed on it by tetrahedra, which have no smearing but converge more slowly with the k-mesh. The density, the spin and orbital moments and the elements' shares have a Gaussian smearing of 0.1 eV. The PAW data and the cutoff, of 561 eV, are the defaults of the DFT code."]}, "run_times": {"this_property": ["r²SCAN single point (12 atoms, 196 k-points, spin-polarised): 55 s on 4 vCPUs (Intel Xeon).", "NumPy and SciPy, dipolar sum over the spin density: 10 s on 4 vCPUs (Intel Xeon).", "r²SCAN single point with force-theorem magnetic anisotropy, continued from the converged state, 3 runs (12 atoms, 196 k-points, spin-polarised): from 2.2 min to 13 min (5,292-point k-mesh for the non-self-consistent bands) on 4 vCPUs (Intel Xeon), summing to 22 min.", "Together these used 93 vCPU-minutes."]}}